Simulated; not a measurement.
{"formula": "AlAs", "space_group": "F-43m", "property": "relaxed structure and ground state", "method": {"name": "HSEsol", "program": "dft", "in_general": "The crystal is relaxed with density functional theory in a plane-wave PAW code, using HSEsol, a hybrid of PBEsol with a quarter of exact exchange at short range, with spin. DFT starts from a learned potential's guess (PET-MAD or PET-OMat) where that lies near the starting structure, and from the starting structure too where the guess goes far. A few collinear magnetic orders are tried wherever a moment survives, and the relaxation keeps the starting symmetry unless such an order lowers it. All this is at 0 K, for perfectly ordered crystals, without zero-point energy, spin–orbit coupling, a Hubbard U or long-range dispersion forces. Here r²SCAN relaxes each crystal first and searches its magnetic orders. HSEsol then relaxes it again on a coarser k-mesh, and its energy is corrected to the usual mesh by the change that r²SCAN shows between the two. In HSE06, where we tested it, that leaves an error of about 2 meV per atom in an insulator, and up to 20 in a metal. Where both functionals give a crystal no moments and a gap of over 0.15 eV, and r²SCAN shows that the coarser mesh displaces its structure, that is corrected in the same way.", "caveats": ["HSEsol keeps HSE06's screening length, which HSE06's authors chose partly by its agreement with 13 solids' measured band gaps, and this crystal may have been among them."]}, "values": {"volume_Å3_per_atom": 22.57, "density_g_per_cm3": 3.75, "formation_energy_eV_per_atom": -0.606, "band_gap_eV": 1.99, "least_direct_gap_eV": 2.9, "magnetic_order": "none"}, "structure": {"cell": {"a": 5.652}, "sites": [["Al", "4a", 0, 0, 0], ["As", "4c", 0.25, 0.25, 0.25]], "relaxed_in": "HSEsol", "starting_structure": "a measured one from the Crystallography Open Database", "before_relaxation": {"space_group": "F-43m", "cell": {"a": 5.661}, "sites": [["Al", "4a", 0, 0, 0], ["As", "4c", 0.25, 0.25, 0.25]]}}, "measured": ["Measured at an unlisted temperature: a = 5.661 Å (Leszczynski et al., Crystal Research and Technology 27, 97, 1992; COD 1540257). The relaxed volume is 0.5% smaller."], "notes_on_the_results": {"notes": ["Relaxed AlAs: space group F-43m, 2 atoms in the primitive cell, 22.57 Å³ per atom, 3.75 g/cm³", "Neighbours: Al has 4 As at 2.45 Å [AlAs₄ tetrahedron]. As has 4 Al at 2.45 Å. The shortest Al–Al distance is 4.00 Å.", "Formation energy: −0.606 eV per atom, from fcc Al (space group Fm-3m) and black As (space group Cmce; HSEsol puts this form 19 meV per atom lower than grey As).", "Magnetism: no moments.", "r²SCAN had relaxed the crystal to 22.89 Å³ per atom.", "Band gap (HSEsol): 1.99 eV, indirect, from Γ to X. The least direct gap is 2.90 eV, at Γ. On this structure r²SCAN's gap is 1.79 eV, and its least direct gap is 2.75 eV."]}, "run_times": {"this_calculation": ["r²SCAN single point, 4 runs (2 atoms): from 1 s (9×9×9 k-mesh) to 3 s (6×6×6 k-mesh, spin-polarised) on 4 vCPUs (Intel Xeon), summing to 7 s.", "r²SCAN relaxation (2 atoms, 6×6×6 k-mesh, 3 steps): 3 s on 4 vCPUs (Intel Xeon 6975P-C).", "HSEsol relaxation (2 atoms, 5×5×5 k-mesh, 3 steps): 8 s on 16 vCPUs (Intel Xeon).", "r²SCAN single point with band energies, 4 runs (2 atoms, 6×6×6 k-mesh): from 1 s (bands at 18 k-points) to 3 s (bands at 68 k-points) on 4 vCPUs (Intel Xeon), summing to 7 s.", "HSEsol single point with band energies (2 atoms, 6×6×6 k-mesh, bands at 1 k-point): 3 s on 16 vCPUs (Intel Xeon).", "Together these used 4.1 vCPU-minutes."]}}